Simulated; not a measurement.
{"formula": "BaNbO3", "space_group": "Pm-3m", "property": "surface energy and work function", "of": {"face": "(1 1 1)", "termination": "half a plane of Nb, with BaO3 at 1.18 Å beneath it as cut"}, "method": {"name": "r²SCAN on a slab", "program": "dft", "known_error": "In our r²SCAN tests, work functions were 0.2 eV too low on average and up to 0.7 (37 faces of 16 crystals), and five elements' mean surface energies within 21% of measurement; compounds' are untested."}, "notes": ["The surface stress is rough: in our test on one face of a metal, it went from 0.8 to 1.9 N/m with the mesh and the thickness.", "The cut leaves half of one plane on each side, and a face that ends in a whole plane can have very different values.", "The cut breaks 20.6 Ba–O (2.90 Å) and 10.3 Nb–O (2.05 Å) bonds per nm², for the two new faces together.", "The slab is bare and stoichiometric. A learned potential (PET-OMat) chose its cut and starting positions, from which r²SCAN relaxed it. A reconstruction may have been missed, and no other thickness was tried."], "structure": {"cell": {"a": 4.1}, "sites": [["Ba", "1a", 0, 0, 0], ["Nb", "1b", 0.5, 0.5, 0.5], ["O", "3c", 0, 0.5, 0.5]], "relaxed_in": "r²SCAN", "starting_structure": "a calculated one from the Materials Project", "slab": {"atoms": 60, "thickness_A": 14.2, "surface_cell": {"a": 5.8, "b": 10.04, "gamma": 90.0}}}, "values": {"surface_energy_J_per_m2": 1.6, "work_function_eV": 2.96, "tensile_surface_stress_averaged_over_directions_N_per_m": -1.7, "outer_atoms_move_out_from_slab_middle_A": {"Nb": -0.44}}, "ground_state": {"method": "r²SCAN", "program": "dft", "energy_above_hull_meV_per_atom": 0, "magnetic_order": "none"}, "notes_on_the_results": {"notes": ["Another cut of this face gives 1.73 J/m², as the mean of its two sides."]}, "run_times": {"this_property": ["The learned potential PET-OMat, first guess at the structure, which DFT may not use (5 atoms): 10 s on 4 vCPUs (AMD EPYC).", "The learned potential PET-OMat, screening and relaxations of candidate slabs, 3 runs (at most 112 atoms): from 34 s (1 face) to 2.5 min (7 faces) on 16 vCPUs (AMD EPYC), summing to 3.6 min.", "r²SCAN relaxation in a fixed cell, 5 runs (cell with vacuum): from 42 s (20 atoms, 81 k-points, 4 steps) to 14 min (60 atoms, 28 k-points, 10 steps) on 16 vCPUs, summing to 20 min.", "r²SCAN single point, 6 runs: from 15 s (20 atoms, 196 k-points, cell with vacuum) to 2.7 min (60 atoms, 60 k-points, cell with vacuum) on 16 vCPUs (AMD EPYC), summing to 5.9 min.", "r²SCAN single point, 3 runs (5 atoms): from 26 s (2,800 k-points) to 43 s (3,220 k-points) on 4 vCPUs, summing to 1.7 min.", "Together these used 8.1 vCPU-hours.", "These runs were for 5 cuts of its faces together."]}}